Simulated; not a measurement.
{"formula": "Cd0.25Mg0.75SiAs2", "space_group": "I-42d", "property": "random alloy", "of": {"alloy": "Cd1-xMgxSiAs2", "x": 0.75}, "method": {"name": "r²SCAN on a special quasirandom cell of 112 atoms, at 0 K and without the entropy of mixing; the gap is HSE06's without spin–orbit coupling, self-consistent on one k-point, plus what a dense mesh adds in the end members, and with degenerate band edges averaged", "program": "The DFT code, and icet 4.0 for the arrangement", "known_error": "In our tests on 14 alloys of tetrahedral semiconductors, the gap (with spin–orbit coupling, where that was calculated) was on average 0.2 eV narrower than the measured one (mostly at low temperature); outside the nitrides the bowing was on average 0.1 eV off, and usually too small; and six alloys' interaction parameters lay on average 0.03 eV from those fitted to phase diagrams, usually above."}, "notes": ["A point with no name holds a band edge of an end member, and in the alloy may lie on a valley's slope.", "The gap with spin–orbit coupling is HSE06's, less the 0.04 eV that the coupling takes from the end members' gaps in r²SCAN, in proportion.", "The distances are means over each shared site's 4 nearest atoms.", "The formation energy is relative to hcp Mg, hcp Cd, diamond Si and black As (not its usual form).", "Coordinates of k are in the reciprocal axes of the conventional cell."], "values": {"band_gap_eV": 1.79, "band_gap_with_spin_orbit_eV": 1.75, "gap_type": "direct", "valence_top_at": "Γ", "conduction_bottom_at": "Γ", "gaps_to_the_conduction_edge_at_other_points_eV": {"near k = (0.13, 0, 1)": 2.07}, "bowing_at_this_x_eV": 0.05, "end_members_gaps_in_this_structure_eV": {"CdSiAs2": 1.43, "MgSiAs2": 1.81}, "mixing_energy_meV_per_atom": -0.6, "interaction_parameter_eV_per_shared_site": -0.012, "formation_energy_eV_per_atom": -0.368, "density_g_per_cm3": 3.96, "volume_Å3_per_atom": 23.52, "volume_above_vegards_law_percent": 0.0, "mean_nearest_neighbour_distances_Å": {"Cd–As": 2.65, "Mg–As": 2.62}}, "structure": {"cell": {"a": 5.914, "c": 10.759}, "sites": [[{"Cd": 0.25, "Mg": 0.75}, "4a", 0, 0, 0], ["Si", "4b", 0, 0, 0.5], ["As", "8d", 0.2876, 0.25, 0.125]], "relaxed_in": "r²SCAN", "starting_structure": "one between the relaxed CdSiAs2 and MgSiAs2, both begun in the structure of CdSiAs2, which is a calculated one from the Materials Project"}, "ground_state": {"method": "r²SCAN", "program": "dft", "energy_above_hull_meV_per_atom": 0}, "notes_on_the_results": {"notes": ["Two conduction states at Γ cross in this series. One is zinc blende's s-like state, which is the lower of the two in CdSiAs2. The cations' order folds the other to Γ from zinc blende's zone boundary, and it's the lower in MgSiAs2, whose least gap needn't be at Γ. This cell's edge is the folded one, by an unfolding of its semilocal levels onto zinc blende, with the shift that HSE06 gives them in the end members. So its gap at Γ is direct only by folding, and probably absorbs light weakly. The bowing is taken between the end members' HSE06 gaps to that same state, which are 1.77 eV in CdSiAs2 and 1.81 in MgSiAs2.", "The structure is the supercell's average, in CdSiAs2's symmetry, and the atoms lie up to 0.06 Å from its sites. A learned potential took the relaxation's first steps, and DFT finished it."]}, "run_times": {"this_property": ["r²SCAN single point, 2 runs (8 atoms): 17 s (200 k-points) and 18 s (75 k-points, spin-polarised) on 4 vCPUs (Intel Xeon).", "r²SCAN relaxation (8 atoms, 75 k-points, 5 steps): 21 s on 4 vCPUs (Intel Xeon).", "r²SCAN single point with band energies, 2 runs (8 atoms, 75 k-points): 10 s (bands at 14 k-points) and 20 s (bands at 49 k-points) on 4 vCPUs (Intel Xeon).", "The learned potential PET-MAD, first guess at the structure, which DFT may not use (8 atoms): 10 s on 4 vCPUs (AMD EPYC).", "r²SCAN single point, 4 runs (8 atoms): from 8 s (75 k-points, spin-polarised) to 25 s (200 k-points) on 4 vCPUs, summing to 69 s.", "r²SCAN relaxation (8 atoms, 75 k-points, 5 steps): 9 s on 4 vCPUs (Intel Xeon).", "r²SCAN relaxation (112 atoms, 2×2×2 k-mesh, 4 steps): 4.0 min on 16 vCPUs (Intel Xeon).", "r²SCAN single point with band energies, 4 runs (8 atoms): from 6 s (14 k-points, bands at 5 k-points) to 24 s (75 k-points, bands at 38 k-points) on 4 vCPUs (Intel Xeon), summing to 53 s.", "r²SCAN single point with band energies (112 atoms, 1 k-point, bands at 5 k-points): 2.0 min on 16 vCPUs (Intel Xeon).", "The learned potential PET-MAD, relaxations of the shaken end members, with the choice of their supercell (112 atoms): 31 s on 4 vCPUs (Intel Xeon).", "HSE06 single point with band energies, 4 runs (8 atoms, bands at 5 k-points): from 23 s to 45 s (both of those: 75 k-points) on 16 vCPUs (Intel Xeon), summing to 2.4 min.", "icet and the learned potential PET-MAD, search for a special quasirandom structure, and its relaxation to start DFT from (112 atoms): 33 s on 4 vCPUs (Intel Xeon).", "r²SCAN+SOC single point with band energies, 2 runs (8 atoms, 14 k-points, bands at 5 k-points): 21 to 24 s each on 4 vCPUs (Intel Xeon).", "HSE06 single point with unfolded bands (112 atoms, 1 k-point, bands at 2 k-points): 35 min on 32 vCPUs (Intel Xeon).", "HSE06 single point with unfolded bands, 2 runs (8 atoms, 14 k-points, bands at 2 k-points): 97 s to 1.9 min each on 16 vCPUs (Intel Xeon).", "r²SCAN single point with unfolded bands, 3 runs (bands at 2 k-points): from 10 s (8 atoms, 14 k-points) to 3.2 min (112 atoms, 1 k-point) on 16 vCPUs (Intel Xeon), summing to 3.9 min.", "Together these used 23 vCPU-hours.", "Its runs, timed or not, include those on its pure end members."]}}